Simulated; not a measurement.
{"material": "amorphous SiO₂/largely crystalline HfO₂ with an oxide layer of Pm, at 3.6×10¹⁴ cations/cm²", "family": "thinner and thicker dipole layers between amorphous silica and largely crystalline hafnia", "design": {"dopant": "Pm", "codopant": null, "share": 50, "cations": 4}, "added_cations_1e14_per_cm2": {"Pm": 3.63}, "method": "Learned potentials made this structure. NEP89 quenched the two films, and PET-MAD relaxed them, and then, with every mass set to 25 u, melted the middle of the stack at 5000 K, held it at 3200 K for 4.5 ps, cooled it to 1400 K in 9 ps and then to 100 K, and relaxed it. r²SCAN in our DFT code at 500 eV (PAW, Γ point, dipole correction) then relaxed it for up to 12 steps, towards 0.12 eV/Å. Atoms tagged 0 stayed where the potentials put them, and those tagged 2 moved as one body. The undoped stacks' and crystalline oxides' values were calculated beforehand in our DFT code, with the same PAW files. A threshold shift is the vacuum step of a blank, which is the same stack with a layer of HfO₂, less this stack's. The learned potential is poor for open 4f shells, so it melted La in place of Pm, and only the DFT relaxation tells the two apart. There Pm is trivalent, with its 4f electrons held in the core, so their levels are left out of the gap. The blank's layer has as many cations as this one. What HSE06 adds to the blank is taken from a blank with eight. No cell was tested for whether bonds still join the silica to the hafnia.", "check_against_measurements": "At this dose the method failed its check. With La, Al and Y, mean shifts from the blank were 0.165 V off, where predicting no shift gives 0.166, though the three came out in the measured order. From the stack with no layer, which wasn't the check's zero, they were 0.05 V off. The measured values were interpolated or scaled from other doses, and the other elements and quantities are unchecked at this one. No measured shift was compared for Pm.", "limits": "There is no silicon channel, gate metal or fixed charge, and the layer was put at the interface by hand. The potentials have no explicit long-range electrostatics. PET-MAD's energies favour large dipoles more than r²SCAN's do, so it probably exaggerates differences between layers. The slab's free faces can set its gap. The melt's height is fixed by an assumed volume for each oxide, which the added thickness mostly repeats.", "note": "This is one small glass. Its step scatters from glass to glass by 0.6 to 1.2 V, depending on the layer, so only the mean of many is a prediction. A state's shares are as our DFT code divides it among the atoms, and another division would give other shares.", "caution": "Some of these results are doubtful; see the notes after them.", "zero_of_the_shifts": "The blank only adds HfO₂ to HfO₂, which should shift nothing, yet its vacuum step lies 0.21 ± 0.05 V from that of the stack with no layer, for an unknown cause. So the zero of these shifts is unsure by about that much, and those from the blank were mostly more negative than the measured ones.", "threshold_shift_of_all_cells_V": {"mean": -0.421, "standard_error": 0.082, "cells": 128, "mean_from_the_stack_with_no_layer": -0.207}, "r2SCAN": {"vacuum_step_hafnia_less_silica_eV": -0.483, "slab_gap_eV": 4.481, "highest_filled_state_shares": {"Si": 0.0, "O": 0.95, "Hf": 0.05, "Pm": 0.0}, "lowest_empty_state_shares": {"Si": 0.12, "O": 0.67, "Hf": 0.11, "Pm": 0.1}, "threshold_shift_V": -1.732, "largest_force_left_eV_per_angstrom": 0.822, "dopants": {"Pm": {"effective_coordination_number": 5.01, "oxygen_bond_angstrom": 2.326, "share_of_its_oxygens_on_Si": 0.68, "share_of_its_oxygens_on_Hf": 0.47}}, "Si_O_Si_bridges": 41, "oxygens_on_one_Si": 14, "O_O_bonds": 0}, "structure_from_the_learned_potentials": {"cell_angstrom": [10.5, 10.5, 28.0], "elements": "Si O Si Si Si O O Si O O Si O O O O O Si O Si O O O O Si O Si Si O O O O Si O O O Si Si Si O O O Si Si Si Si O Si O O O O O O Si O O Si O O O O O O O O O Si O O Si O O Hf Hf O O O O Hf O Hf O O O O O O O Hf O O O O Hf Hf O O O Hf Hf O O Hf Hf O O O Hf O O O O O O O Hf Hf O Hf O O O O O O O O Hf O Hf O Hf Hf O O Hf O Hf O Hf O Hf Hf O O O O O Pm Pm O O Pm Pm", "tags": "0001010000011000011101010110001101000011101101101010110000110100111010112122212111221112112122221221222122112211222122111122111212112112212211111111111111", "positions_angstrom": [[4.517, 4.554, 6.221], [3.075, 4.313, 6.915], [4.161, 9.939, 6.238], [6.513, 8.412, 11.785], [8.043, 7.101, 6.304], [4.18, 0.85, 10.314], [4.951, 3.144, 5.565], [3.866, 0.668, 8.719], [1.1, 3.578, 8.581], [8.564, 9.489, 8.67], [5.426, 1.963, 6.582], [0.619, 2.188, 12.164], [8.527, 2.141, 12.637], [9.339, 2.092, 8.31], [1.422, 2.11, 6.474], [8.844, 5.83, 5.708], [1.598, 0.598, 7.055], [6.872, 0.552, 14.816], [4.013, 1.32, 11.872], [7.152, 9.569, 10.844], [9.036, 8.365, 6.366], [5.564, 3.762, 14.26], [6.899, 2.22, 7.147], [2.695, 5.996, 14.945], [2.257, 0.732, 8.533], [4.7, 6.25, 10.962], [8.695, 9.715, 10.292], [7.51, 6.721, 7.802], [4.508, 1.939, 7.936], [8.569, 0.456, 6.413], [0.355, 0.018, 13.742], [9.233, 7.313, 12.126], [5.689, 4.797, 7.328], [3.714, 7.247, 14.968], [2.621, 10.382, 6.019], [6.006, 6.187, 8.1], [9.541, 4.578, 6.423], [8.461, 1.982, 6.928], [3.134, 5.932, 10.898], [5.625, 5.978, 9.646], [9.468, 7.58, 13.72], [9.264, 9.726, 7.203], [4.578, 4.152, 13.089], [0.912, 2.672, 15.888], [1.624, 3.633, 7.028], [2.661, 0.711, 12.496], [1.326, 1.175, 13.293], [5.227, 0.574, 5.767], [10.116, 6.072, 11.658], [0.638, 4.596, 6.164], [5.086, 7.808, 11.344], [5.017, 7.252, 7.38], [1.698, 2.157, 14.534], [5.636, 10.346, 14.055], [9.304, 4.631, 8.057], [4.519, 5.859, 5.23], [5.155, 7.275, 5.753], [0.322, 10.137, 7.247], [7.58, 7.192, 11.957], [5.228, 0.768, 12.771], [6.736, 7.377, 5.369], [2.3, 10.294, 17.419], [4.384, 8.617, 5.332], [4.37, 9.854, 7.878], [9.551, 8.621, 11.148], [9.751, 3.366, 10.522], [9.614, 2.018, 11.504], [8.979, 3.137, 5.906], [2.173, 2.868, 16.965], [10.008, 3.449, 8.942], [3.991, 2.97, 12.089], [9.357, 0.66, 10.646], [3.738, 2.9, 21.249], [2.074, 6.505, 18.611], [8.981, 1.489, 20.764], [3.74, 1.528, 22.724], [1.991, 4.018, 20.947], [5.53, 2.697, 17.175], [0.239, 2.903, 21.245], [7.24, 2.701, 19.182], [5.625, 1.357, 18.686], [2.746, 5.301, 16.414], [5.487, 1.489, 20.763], [3.736, 6.787, 22.695], [3.245, 4.876, 13.765], [8.677, 5.243, 16.986], [8.283, 2.472, 16.848], [1.993, 9.274, 20.935], [5.477, 6.551, 18.666], [3.768, 7.836, 19.073], [7.239, 4.348, 22.768], [0.283, 7.931, 19.102], [3.735, 4.345, 22.77], [0.242, 8.158, 21.216], [5.487, 5.496, 22.333], [8.987, 4.015, 20.953], [8.091, 5.307, 14.468], [3.744, 9.584, 22.754], [8.992, 0.233, 22.341], [0.444, 9.178, 17.546], [5.486, 4.016, 20.958], [0.241, 4.348, 22.762], [7.241, 8.154, 21.22], [3.888, 3.898, 17.405], [0.238, 6.788, 22.687], [5.484, 6.743, 20.741], [3.693, 2.39, 18.998], [9.219, 6.413, 18.571], [5.496, 9.272, 20.938], [1.991, 6.747, 20.737], [10.476, 3.906, 15.415], [9.872, 7.432, 16.74], [7.236, 1.53, 22.725], [0.243, 9.585, 22.754], [0.241, 1.529, 22.715], [9.112, 1.345, 18.377], [3.743, 8.155, 21.217], [7.236, 6.788, 22.696], [7.206, 4.015, 17.653], [3.751, 5.239, 18.868], [5.134, 10.216, 17.64], [7.356, 0.272, 18.732], [8.983, 6.744, 20.738], [7.245, 9.584, 22.759], [7.258, 5.444, 19.057], [5.599, 5.19, 16.992], [0.217, 0.089, 18.96], [1.99, 5.496, 22.326], [6.327, 8.989, 13.316], [7.236, 2.901, 21.251], [0.147, 2.63, 19.126], [7.004, 9.213, 17.44], [8.988, 5.495, 22.328], [0.217, 1.476, 16.75], [7.267, 7.941, 18.938], [5.494, 0.233, 22.342], [1.994, 1.491, 20.762], [9.783, 5.925, 15.305], [8.991, 9.273, 20.936], [1.994, 0.234, 22.34], [2.004, 7.826, 17.044], [1.71, 1.485, 18.556], [3.729, 8.949, 16.662], [5.391, 7.779, 17.038], [0.415, 5.426, 18.654], [5.301, 5.325, 12.201], [7.449, 8.281, 15.702], [4.431, 9.868, 14.997], [7.726, 2.933, 14.557], [1.413, 4.89, 11.993], [9.041, 9.976, 17.03], [1.186, 6.138, 14.357], [6.153, 6.645, 14.882], [8.9, 9.704, 14.586]]}, "structure_after_r2SCAN": {"cell_angstrom": [10.5, 10.5, 28.0], "elements": "Si O Si Si Si O O Si O O Si O O O O O Si O Si O O O O Si O Si Si O O O O Si O O O Si Si Si O O O Si Si Si Si O Si O O O O O O Si O O Si O O O O O O O O O Si O O Si O O Hf Hf O O O O Hf O Hf O O O O O O O Hf O O O O Hf Hf O O O Hf Hf O O Hf Hf O O O Hf O O O O O O O Hf Hf O Hf O O O O O O O O Hf O Hf O Hf Hf O O Hf O Hf O Hf O Hf Hf O O O O O Pm Pm O O Pm Pm", "tags": "0001010000011000011101010110001101000011101101101010110000110100111010112122212111221112112122221221222122112211222122111122111212112112212211111111111111", "positions_angstrom": [[4.517, 4.554, 6.221], [3.075, 4.313, 6.915], [4.161, 9.939, 6.238], [6.548, 8.448, 11.729], [8.043, 7.101, 6.304], [4.307, 0.872, 10.252], [4.951, 3.144, 5.565], [3.866, 0.668, 8.719], [1.1, 3.578, 8.581], [8.564, 9.489, 8.67], [5.426, 1.963, 6.582], [0.865, 1.97, 12.008], [8.854, 1.887, 12.742], [9.339, 2.092, 8.31], [1.422, 2.11, 6.474], [8.844, 5.83, 5.708], [1.598, 0.598, 7.055], [7.141, 0.668, 14.705], [4.217, 1.405, 11.785], [7.224, 9.567, 10.789], [9.036, 8.365, 6.366], [5.648, 3.702, 14.116], [6.899, 2.22, 7.147], [3.09, 6.384, 14.558], [2.257, 0.732, 8.533], [4.72, 6.283, 10.966], [8.76, 9.68, 10.255], [7.51, 6.721, 7.802], [4.508, 1.939, 7.936], [8.569, 0.456, 6.413], [0.847, 0.065, 14.012], [9.272, 7.25, 12.008], [5.689, 4.797, 7.328], [4.306, 7.316, 14.215], [2.621, 10.382, 6.019], [6.006, 6.187, 8.1], [9.541, 4.578, 6.423], [8.461, 1.982, 6.928], [3.156, 5.958, 10.979], [5.61, 6.003, 9.627], [9.565, 7.69, 13.549], [9.264, 9.726, 7.203], [4.685, 4.19, 12.983], [1.449, 3.176, 15.413], [1.624, 3.633, 7.028], [2.988, 0.612, 12.448], [1.688, 1.163, 13.234], [5.227, 0.574, 5.767], [10.088, 5.921, 11.7], [0.638, 4.596, 6.164], [5.126, 7.853, 11.303], [5.017, 7.252, 7.38], [2.166, 2.402, 14.178], [5.87, 10.579, 13.88], [9.304, 4.631, 8.057], [4.519, 5.859, 5.23], [5.155, 7.275, 5.753], [0.322, 10.137, 7.247], [7.594, 7.203, 11.981], [5.579, 0.985, 12.559], [6.736, 7.377, 5.369], [2.738, 11.042, 17.125], [4.384, 8.617, 5.332], [4.37, 9.854, 7.878], [9.607, 8.504, 10.996], [9.793, 3.265, 10.535], [9.821, 1.897, 11.489], [8.979, 3.137, 5.906], [2.701, 3.491, 16.463], [10.008, 3.449, 8.942], [4.048, 3.03, 11.971], [9.486, 0.567, 10.62], [4.273, 3.666, 20.792], [2.617, 7.195, 18.156], [9.516, 2.255, 20.307], [4.275, 2.294, 22.267], [2.526, 4.784, 20.49], [6.073, 3.381, 16.694], [0.774, 3.669, 20.788], [7.834, 3.508, 18.67], [6.241, 2.126, 18.254], [3.102, 5.998, 16.148], [6.022, 2.255, 20.306], [4.271, 7.553, 22.238], [3.38, 4.94, 13.677], [9.712, 5.479, 16.834], [8.683, 2.958, 16.31], [2.528, 10.04, 20.478], [6.037, 7.254, 18.216], [4.268, 8.623, 18.605], [7.774, 5.114, 22.311], [0.773, 8.66, 18.621], [4.27, 5.111, 22.313], [0.777, 8.924, 20.759], [6.022, 6.262, 21.876], [9.522, 4.781, 20.496], [8.227, 5.399, 14.812], [4.28, 10.35, 22.297], [9.527, 0.999, 21.884], [0.895, 9.896, 17.041], [6.022, 4.782, 20.501], [0.776, 5.114, 22.305], [7.776, 8.92, 20.763], [4.393, 4.566, 16.996], [0.773, 7.554, 22.23], [6.019, 7.509, 20.284], [4.23, 3.146, 18.553], [9.874, 7.011, 18.196], [6.031, 10.038, 20.482], [2.526, 7.513, 20.28], [11.08, 4.345, 14.669], [10.442, 7.848, 16.331], [7.771, 2.296, 22.268], [0.778, 10.351, 22.297], [0.776, 2.295, 22.258], [9.62, 2.115, 17.961], [4.278, 8.921, 20.76], [7.771, 7.554, 22.239], [7.831, 4.751, 16.97], [4.297, 5.97, 18.451], [5.633, 10.957, 17.351], [7.923, 0.991, 18.249], [9.518, 7.51, 20.281], [7.78, 10.35, 22.302], [7.85, 6.24, 18.365], [6.04, 5.855, 16.587], [0.639, 0.789, 18.492], [2.525, 6.262, 21.869], [6.463, 9.147, 13.221], [7.771, 3.667, 20.794], [0.664, 3.378, 18.69], [7.48, 9.903, 16.968], [9.523, 6.261, 21.871], [0.682, 2.156, 16.394], [7.636, 8.736, 18.556], [6.029, 0.999, 21.886], [2.53, 2.257, 20.305], [10.215, 6.283, 15.06], [9.526, 10.039, 20.479], [2.529, 1.0, 21.883], [2.499, 8.557, 16.587], [2.195, 2.22, 18.158], [4.169, 9.715, 16.62], [5.819, 8.452, 16.571], [1.061, 6.108, 18.5], [5.451, 5.312, 12.084], [7.986, 8.613, 15.502], [4.59, 10.303, 14.765], [7.748, 3.011, 14.349], [1.538, 4.948, 12.182], [9.502, 10.494, 16.442], [1.578, 6.622, 13.99], [6.558, 7.121, 14.61], [9.223, 9.952, 14.204]]}, "notes_on_the_results": {"known_limit": "Where our DFT code holds a lanthanide's 4f shell in the core, it uses pslibrary's PAW files with an added f projector. That projector was set by agreement with VASP, so a repeat in VASP isn't wholly independent. "}, "run_times": ["melt and quench of 2 cells with the learned potential PET-MAD, 64 runs (154 atoms): 2,827 to 5,290 s each on 4 vCPUs (AMD EPYC).", "r²SCAN relaxation in our DFT code, 128 runs (154 atoms): 116 to 854 s each on 16 vCPUs (AMD EPYC, Intel Xeon).", "HSE06 single point in our DFT code, 4 runs (154 atoms): 492 to 603 s each on 16 vCPUs (AMD EPYC)."]}